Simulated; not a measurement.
{"material": "Tl on 4H-SiC(000-1)", "family": "contacts to silicon carbide", "design": {"semiconductor": "4H-SiC", "face": "(000-1)", "contact": "Tl"}, "name": "Tl on 4H-SiC(000-1)", "semiconductor": "4H-SiC", "semiconductor_face": "(000-1)", "contact": "Tl", "contact_structure": "hcp", "contact_space_group": "P6_3/mmc", "spin": "none, so any magnetic order is left out", "terminating_element": null, "segregated_element": null, "method": "Periodic cells of alternating semiconductor and contact, each with two interfaces and its own orientation of the contact, which takes the strain. The learned potential PET-MAD chose each cell's endings and arrangement. Our DFT code then relaxed all but the semiconductor's middle in r²SCAN (PAW, 480 eV). A barrier joins r²SCAN's Fermi level to the bulk's HSE06 band edges through the electrostatic potential in that middle, with spin–orbit coupling in the valence edge. It is the named face's, and the interface energy is the mean of that face's and the opposite one's. The interface energy is against the bulk semiconductor and the strained contact, whose strain energy is the learned potential's, at the chemical potentials given, which are in the middle of any range that is left free, and against the pure element for any added atoms. That with no reservoir has each cell at the potentials that favour it least, of those that the two crystals allow. A relaxation has settled once its forces are under 0.12 eV/Å and the next step promises under 0.03 eV, or once they are under 0.35 eV/Å and two steps have gained under 0.03 eV.", "check_against_measurements": {"summary": "This method failed its comparison with measurements on such contacts. Against 8 published barriers of cleanly laid or reacted contacts on bare 6H-SiC, it was 0.39 eV off (root mean square), and 0.18 eV too high on average. Seven more, on oxygen-covered 3C-SiC, were 0.71 eV too low. Over all 15, the difference between two contacts was 0.51 eV off, which is worse than the 0.41 eV of predicting none, and had the right sign in only 12 of 23 pairs that differ by 0.2 eV or more. Most compounds, and interface energies, are unchecked. The calculated gaps are 0.11 to 0.14 eV under the measured ones in Hara's thesis (Kyoto University). So these values are this method's, and aren't known to be a real contact's.", "properties": {}}, "notes": ["with one cell, the barrier is that of the arrangement found, and another search could give a different one", "on this polar face the barrier is rough, as the potential's slope in the semiconductor's middle is followed in a straight line to the face", "every interface is clean and at 0 K; the search lets the outer 3 to 4 Å of each crystal mix, which for a reactive metal can take up most or all of the contact, as that may be only 11 Å thick", "the search is short and can miss the lowest arrangement, and the barriers have no image lowering or band bending", "the k-mesh is shifted to leave out the zone's centre, so states at a band's very edge aren't sampled; a negative barrier means that the Fermi level lies in the band, and its size is rough", "VASP supplied the band edges' small steps from the k-mesh to the true extrema, and the spin–orbit shift", "the search could add or remove outer atoms, so the element that meets the contact needn't be the one that usually ends this face"], "electron_barrier_eV": 2.15, "hole_barrier_eV": 0.99, "hse06_band_gap_eV": 3.14, "interface_energy_J_per_m2": 2.25, "interface_energy_with_no_reservoir_J_per_m2": 2.51, "values_are": "means over the cells", "cells_without_a_result": 0, "barrier_standard_error_eV": 0.27, "barrier_standard_error_is": "from the 0.27 eV by which such a contact's cells usually scatter", "chemical_potentials_against_the_elements_eV": {"Si": -0.36, "C": -0.36, "Tl": 0.0}, "cells": [{"contact_face": "(0001)", "contact_strains_percent": [0.5, 0.5], "area_angstrom2": 32.8, "formula": "C32Si35Tl17", "electron_barrier_eV": 2.15, "hole_barrier_eV": 0.99, "interface_energy_J_per_m2": 2.25, "rough_electron_barrier_at_the_opposite_face_eV": 1.25, "k_mesh": [6, 6, 1], "largest_force_eV_per_angstrom": 0.049, "relaxation_settled": true, "thickest_mixed_layer_angstrom": 0.0, "contact_atoms": 17, "contact_atoms_over_3.6_angstrom_from_the_semiconductors": 12, "structure_from_the_learned_potential": {"lattice_angstrom": [[6.152, 0.0, 0.0], [3.076, 5.327, 0.0], [-3.406, -1.693, 37.95]], "species": ["Tl", "Tl", "Tl", "Tl", "Tl", "Tl", "Si", "Si", "Si", "Si", "C", "C", "C", "C", "Si", "Si", "Si", "Si", "C", "C", "C", "C", "Si", "Si", "Si", "Si", "C", "C", "C", "C", "Si", "Si", "Si", "Si", "C", "C", "C", "C", "Si", "Si", "Si", "Si", "C", "C", "C", "C", "Si", "Si", "Si", "Si", "C", "C", "C", "C", "Si", "Si", "Si", "Si", "C", "C", "C", "C", "Si", "Si", "Si", "Si", "C", "C", "C", "C", "Si", "Si", "Si", "Tl", "Tl", "Tl", "Tl", "Tl", "Tl", "Tl", "Tl", "Tl", "Tl", "Tl"], "cartesian_positions_angstrom": [[6.463, 1.774, -15.871], [3.409, 3.515, -15.859], [6.478, 5.315, -15.812], [3.082, 5.299, -13.148], [3.06, 1.762, -12.936], [6.137, 3.51, -12.936], [4.62, 2.67, -10.409], [1.537, 2.669, -10.41], [6.152, 5.328, -10.412], [3.076, 5.331, -10.382], [1.538, 0.892, -9.769], [4.614, 0.893, -9.769], [3.078, 3.554, -9.77], [6.154, 3.557, -9.753], [3.076, 3.553, -7.872], [4.612, 0.892, -7.872], [1.539, 0.891, -7.872], [6.153, 3.555, -7.864], [3.076, 1.778, -7.259], [4.613, 4.442, -7.257], [6.151, 1.778, -7.257], [7.691, 4.443, -7.256], [3.076, 1.778, -5.354], [4.614, 4.442, -5.353], [6.152, 1.777, -5.353], [7.691, 4.442, -5.353], [4.614, 0.89, -4.726], [6.152, 3.553, -4.726], [1.538, 0.889, -4.726], [3.076, 3.553, -4.726], [4.614, 0.888, -2.832], [6.152, 3.552, -2.832], [1.538, 0.888, -2.832], [3.076, 3.552, -2.832], [0.0, 0.0, -2.209], [7.69, 2.664, -2.209], [6.152, 5.327, -2.209], [4.614, 2.664, -2.209], [0.0, 0.0, -0.315], [7.69, 2.664, -0.315], [6.152, 5.327, -0.315], [4.614, 2.664, -0.315], [4.614, 0.888, 0.315], [6.152, 3.552, 0.315], [1.538, 0.888, 0.315], [3.076, 3.552, 0.315], [4.614, 0.888, 2.203], [6.152, 3.552, 2.203], [1.538, 0.888, 2.203], [3.076, 3.552, 2.203], [3.076, 1.776, 2.826], [4.614, 4.44, 2.826], [6.152, 1.776, 2.826], [7.69, 4.44, 2.826], [3.076, 1.775, 4.726], [4.613, 4.439, 4.719], [6.151, 1.775, 4.726], [7.69, 4.439, 4.726], [4.613, 0.887, 5.38], [6.147, 3.553, 5.344], [1.538, 0.883, 5.344], [3.079, 3.552, 5.345], [3.052, 3.536, 7.244], [6.173, 3.536, 7.242], [1.536, 0.912, 7.243], [4.614, 0.885, 7.294], [7.688, 2.661, 7.809], [3.066, -0.008, 7.864], [3.084, 5.32, 7.867], [4.613, 2.67, 7.868], [5.815, 5.134, 9.716], [4.614, 3.054, 9.719], [3.419, 5.134, 9.719], [1.546, 2.684, 10.304], [4.62, 0.873, 11.391], [5.272, 3.549, 13.256], [2.077, 1.675, 13.412], [8.471, 5.01, 14.074], [6.281, 4.977, 16.468], [6.44, 1.567, 16.479], [3.405, 3.067, 16.462], [7.445, 3.228, 19.242], [4.331, 4.968, 19.209], [4.367, 1.399, 19.253]]}, "structure_relaxed_in_r2scan": {"lattice_angstrom": [[6.152, 0.0, 0.0], [3.076, 5.327, 0.0], [-3.327, -1.855, 37.851]], "species": ["Tl", "Tl", "Tl", "Tl", "Tl", "Tl", "Si", "Si", "Si", "Si", "C", "C", "C", "C", "Si", "Si", "Si", "Si", "C", "C", "C", "C", "Si", "Si", "Si", "Si", "C", "C", "C", "C", "Si", "Si", "Si", "Si", "C", "C", "C", "C", "Si", "Si", "Si", "Si", "C", "C", "C", "C", "Si", "Si", "Si", "Si", "C", "C", "C", "C", "Si", "Si", "Si", "Si", "C", "C", "C", "C", "Si", "Si", "Si", "Si", "C", "C", "C", "C", "Si", "Si", "Si", "Tl", "Tl", "Tl", "Tl", "Tl", "Tl", "Tl", "Tl", "Tl", "Tl", "Tl"], "cartesian_positions_angstrom": [[6.477, 1.734, -15.792], [3.47, 3.455, -15.773], [6.474, 5.288, -15.761], [3.015, 5.252, -13.139], [3.022, 1.733, -12.905], [6.072, 3.493, -12.914], [4.621, 2.67, -10.414], [1.554, 2.666, -10.413], [6.154, 5.335, -10.414], [3.08, 5.331, -10.395], [1.54, 0.891, -9.775], [4.619, 0.893, -9.78], [3.085, 3.558, -9.775], [6.164, 3.556, -9.764], [3.081, 3.555, -7.877], [4.618, 0.89, -7.879], [1.541, 0.89, -7.876], [6.158, 3.554, -7.869], [3.08, 1.778, -7.257], [4.618, 4.442, -7.254], [6.155, 1.778, -7.255], [7.695, 4.443, -7.254], [3.078, 1.777, -5.356], [4.616, 4.441, -5.354], [6.153, 1.777, -5.354], [7.692, 4.442, -5.354], [4.615, 0.89, -4.726], [6.154, 3.553, -4.727], [1.54, 0.889, -4.727], [3.078, 3.552, -4.727], [4.614, 0.888, -2.832], [6.152, 3.552, -2.832], [1.538, 0.888, -2.832], [3.076, 3.552, -2.832], [0.0, 0.0, -2.209], [7.69, 2.664, -2.209], [6.152, 5.327, -2.209], [4.614, 2.664, -2.209], [0.0, 0.0, -0.315], [7.69, 2.664, -0.315], [6.152, 5.327, -0.315], [4.614, 2.664, -0.315], [4.614, 0.888, 0.315], [6.152, 3.552, 0.315], [1.538, 0.888, 0.315], [3.076, 3.552, 0.315], [4.614, 0.888, 2.203], [6.152, 3.552, 2.203], [1.538, 0.888, 2.203], [3.076, 3.552, 2.203], [3.076, 1.776, 2.826], [4.614, 4.44, 2.826], [6.152, 1.776, 2.826], [7.69, 4.44, 2.826], [3.077, 1.773, 4.728], [4.613, 4.438, 4.718], [6.148, 1.773, 4.727], [7.688, 4.44, 4.727], [4.612, 0.886, 5.381], [6.146, 3.552, 5.339], [1.537, 0.882, 5.34], [3.078, 3.552, 5.34], [3.052, 3.538, 7.233], [6.169, 3.537, 7.231], [1.535, 0.909, 7.233], [4.611, 0.884, 7.296], [7.685, 2.661, 7.811], [3.059, -0.012, 7.862], [3.085, 5.318, 7.865], [4.611, 2.674, 7.862], [5.819, 5.137, 9.72], [4.607, 3.029, 9.721], [3.404, 5.142, 9.723], [1.538, 2.679, 10.272], [4.613, 0.874, 11.406], [5.306, 3.529, 13.281], [2.069, 1.654, 13.336], [8.536, 4.97, 14.036], [6.314, 4.984, 16.465], [6.432, 1.551, 16.492], [3.413, 3.088, 16.501], [7.393, 3.329, 19.254], [4.306, 5.079, 19.25], [4.353, 1.511, 19.356]]}}], "notes_on_the_results": {"notes": ["the search could add or remove atoms at the chemical potentials given, as if from a reservoir, and the interface energy includes what that gained; had the two crystals been their only source, with pure elements left over, the same cells would give 2.51 J/m², or less if those elements reacted in turn"]}, "run_times": ["structure search with the learned potential PET-MAD (84 atoms): 465 s on 16 vCPUs (AMD EPYC).", "r²SCAN relaxation in our DFT code (84 atoms): 110 s on 16 vCPUs (AMD EPYC).", "r²SCAN single point in our DFT code (84 atoms): 252 s on 16 vCPUs (Intel Xeon)."]}